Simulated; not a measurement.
{"formula": "Ba2CdAsP", "space_group": "Cmc2_1", "property": "band gap", "method": {"name": "HSE06, without phonons or spin–orbit coupling, but for the values that name the coupling", "program": "dft", "known_error": "In our tests on 150 semiconductors to which it gave 1 to 4 eV, HSE06 missed the measured gap by 0.3 eV on average, and was up to about 1 eV too narrow in ionic ones."}, "values": {"band_gap_eV": 1.29, "gap_type": "direct", "valence_top_at": "Γ", "conduction_bottom_at": "Γ", "least_direct_gap_eV": 1.29, "band_gap_with_spin_orbit_eV": 1.27}, "structure": {"cell": {"a": 4.548, "b": 17.316, "c": 7.923}, "sites": [["Ba", "4a", 0, 0.0387, 0], ["Ba", "4a", 0, 0.2004, 0.3258], ["Cd", "4a", 0, 0.4066, 0.1445], ["As", "4a", 0, 0.1724, 0.726], ["P", "4a", 0, 0.4432, 0.8017]], "relaxed_in": "r²SCAN+rVV10", "starting_structure": "a calculated one from the Open Quantum Materials Database"}, "ground_state": {"method": "r²SCAN+rVV10", "program": "dft", "energy_above_hull_meV_per_atom": 6, "band_gap_eV": 0.96, "magnetic_order": "none"}, "notes_on_the_results": {"notes": ["The gap with spin–orbit coupling is HSE06's, less the 0.02 eV that the coupling takes from the gap in r²SCAN on this structure."]}, "run_times": {"this_property": ["HSE06 single point (10 atoms, 48 k-points): 26 s on 16 vCPUs (Intel Xeon).", "r²SCAN single point, 2 runs (10 atoms): 17 s (36 k-points) and 35 s (144 k-points) on 4 vCPUs (Intel Xeon).", "r²SCAN single point with band energies, 2 runs (10 atoms, 36 k-points): 19 s (bands at 4 k-points) and 50 s (bands at 62 k-points) on 4 vCPUs (Intel Xeon).", "r²SCAN+SOC single point with band energies (10 atoms, 36 k-points, with a search for the band edges over many further k-points): 85 s on 16 vCPUs (Intel Xeon).", "Together these used 38 vCPU-minutes.", "Of these, the runs added for a study of the band edges with spin–orbit coupling (methods run: r²SCAN, r²SCAN+SOC) used 31 vCPU-minutes.", "A calculation may also rest on runs that weren't added for it."]}}